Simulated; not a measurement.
{"formula": "HfV2", "space_group": "I4_1/amd", "property": "the elastic constants, and the bulk, shear and Young's moduli, in HSE06", "method": {"name": "small strains in HSE06, starting from the crystal as relaxed in HSE06", "program": "dft", "run_in": "HSE06", "in_general": "The crystal is relaxed in HSE06, with D3 dispersion if its ground state is in HSE06+D3 or has layers, chains or molecules, and strained slightly along each independent direction, in its magnetic order. Each cell's atoms are relaxed on a coarse k-mesh, and r²SCAN's change of stress on a fine one corrects for that, except in magnetic, correlated or nearly gapless insulators. The moduli are Hill's means at 0 K. The DFT code relaxes the crystal and each strained cell's atoms, and gives the stresses. Our own scripts combine them and fit the constants."}, "caution": "Some of these results are doubtful; see the notes after them.", "structure": {"origin_choice": 2, "cell": {"a": 5.618, "c": 6.623}, "sites": [["Hf", "4a", 0, 0.75, 0.125], ["V", "8d", 0, 0, 0.5]], "relaxed_in": "HSE06", "starting_structure": "a measured one from the Crystallography Open Database"}, "values": {"bulk_modulus_in_HSE06_in_GPa": null, "shear_modulus_in_HSE06_in_GPa": null, "Young's_modulus_in_HSE06_in_GPa": null}, "notes_on_the_results": {"notes": ["There are no reliable elastic constants in HSE06. A strained cell lies 10.1 meV per atom lower than it would if its stress were linear in the strain, so the stresses give no reliable elastic constants. That can happen where a strain lets an open shell's orbitals or spins settle into another state, or where the crystal is near an instability.", "A linear fit to the stresses all the same gives, in GPa, C₁₁ = 219, C₁₂ = 72.3, C₁₃ = 88.2, C₃₃ = 216, C₄₄ = 50.1, C₆₆ = 115 (atoms relaxed under strains of about 2%, x along a and y in the plane of a and b). Hill's mean of those gives a bulk modulus of 128 GPa and a shear modulus of 66.9 GPa. These numbers may be far off, and don't count as results."]}, "run_times": {"this_calculation": ["r²SCAN relaxation in a fixed cell for the elastic constants, 5 runs (12 atoms, 900 k-points, spin-polarised): from 7.8 min (3 steps) to 17 min (4 steps) on 16 vCPUs, summing to 63 min.", "HSE06 relaxation in a fixed cell for the elastic constants, 5 runs (12 atoms, 3×3×3 k-mesh, spin-polarised): from 4.9 min (3 steps) to 13 min (4 steps) on 16 vCPUs (AMD EPYC), summing to 44 min.", "r²SCAN single point for the elastic constants, 9 runs (12 atoms, spin-polarised): from 43 s (3×3×3 k-mesh) to 79 s (32 k-points) on 4 vCPUs (Intel Xeon), summing to 9.9 min.", "r²SCAN single point for the elastic constants, 5 runs (12 atoms, 900 k-points, spin-polarised): 1.8 to 5.9 min each on 16 vCPUs, summing to 17 min.", "HSE06 single point for the elastic constants, 4 runs (12 atoms, 32 k-points, spin-polarised): 7.5 to 11 min each on 16 vCPUs, summing to 38 min.", "Together these used 44 vCPU-hours."]}}